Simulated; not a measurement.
{"formula": "Sr6SnO8", "space_group": "Fm-3m", "property": "electronic permittivity and Born charges", "method": {"name": "HSE06 perturbation theory, with the ions held, on the structure from r²SCAN", "program": "dft", "known_error": "In our tests of HSE06 on 19 crystals without moments, the electronic permittivity was typically 2% from the measured one, and at worst 35% too low."}, "notes": ["The indices and the reflectance, at normal incidence, hold well below the gap and above the vibrations, and the polarisability is by Clausius and Mossotti's relation.", "Tensors have x along a and y in the plane of a and b, and a Born tensor is that of the atom at its site's listed position, with a row for each direction of the field. An element's sites are numbered in the structure's order.", "The structure's stability wasn't tested in HSE06.", "The values leave out spin–orbit coupling.", "The remaining notes are on the crystal's structure and ground state.", "The gap in r²SCAN is typically 20 to 30% too narrow, by our tests."], "structure": {"cell": {"a": 10.135}, "sites": [["Sr", "24d", 0, 0.25, 0.25], ["Sn", "4a", 0, 0, 0], ["O", "8c", 0.25, 0.25, 0.25], ["O", "24e", 0.2105, 0, 0]], "relaxed_in": "r²SCAN", "starting_structure": "a calculated one, made by putting other elements into a structure from the Materials Project or the Crystallography Open Database and relaxing it with the learned potential PET-OMat"}, "values": {"electronic_permittivity": 3.19, "refractive_index": 1.79, "principal_refractive_indices": [1.786, 1.786, 1.786], "birefringence": 0.0, "reflectance_below_the_gap": 0.08, "electronic_polarisability_Å3_per_formula_unit": 26.2, "electronic_permittivity_tensor": [[3.19, 0, 0], [0, 3.19, 0], [0, 0, 3.19]], "born_charges_e": [{"site": "Sr", "mean": 2.39, "tensor": [[2.48, 0, 0], [0, 2.35, 0.65], [0, 0.65, 2.35]]}, {"site": "Sn", "mean": 3.64}, {"site": "O1", "mean": -2.36}, {"site": "O2", "mean": -2.21, "tensor": [[-2.24, 0, 0], [0, -2.2, 0], [0, 0, -2.2]]}]}, "ground_state": {"method": "r²SCAN", "program": "dft", "energy_above_hull_meV_per_atom": 31, "magnetic_order": "none"}, "run_times": {"this_property": ["HSE06 single point (15 atoms, 2×2×2 k-mesh): 15 s on 16 vCPUs (Intel Xeon).", "HSE06 DFPT permittivity and Born charges with their ground state (15 atoms, 2×2×2 k-mesh, 4×4×4 k-mesh for the field's response in a reduced basis, 2×2×2 k-mesh for the exact exchange in that response): 10 min on 16 vCPUs (Intel Xeon).", "Together these used 2.7 vCPU-hours."]}}